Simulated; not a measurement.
{"formula": "Sr2CuAu6Sn", "space_group": "C2/m", "property": "relaxed structure and formation energy", "method": {"name": "r²SCAN", "program": "dft", "known_error": "On alloys and other crystals with few anions or none in our tests, it missed measured formation enthalpies by 0.05 eV per atom and volumes by 1.5% on average. Its competing phases and elements may have used any of our builds. Put on one zero, their energies agreed within 0.13 meV per atom in nine of ten, but about one magnetic run in fifty ended in another state."}, "notes": ["A learned potential took the relaxation's first steps, and DFT finished it. No distortion of lower symmetry was looked for, except any that an order of spins or orbitals brings, so the crystal may be unstable against one.", "The values with spin–orbit coupling rest on a further run, with no atom moved. All the others leave it out.", "The hull is built from a list of measured and predicted phases of these elements, in the same method. Most of those were relaxed by a learned potential and then loosely by DFT, which in a few left the potential's cell as it was.", "In our tests the cohesive energies of 22 transition metals missed by 0.4 eV per atom on average, and a compound carries its elements' errors in proportion.", "The states at the Fermi level are averaged over about 0.1 eV.", "A label such as Au1 counts that element's sites, in the structure's order.", "The formation energy is relative to fcc Sr (ferromagnetic in r²SCAN, unlike the real metal; the moments lower that metal by about 8 meV per Sr atom), fcc Cu, fcc Au and grey Sn.", "Our list of phases has no other structure of this formula, so none was compared.", "r²SCAN puts grey tin, the reference for Sn, about 0.1 eV per atom too far below white tin, the metal (against the real difference in Mehl et al., arXiv:2010.07168). So a metal's formation energy can be about 0.1 eV too high for each Sn atom, as our fit to measured intermetallics also finds, with a wide scatter. That changes its energy above the hull only where elemental Sn is a competing phase."], "structure": {"cell": {"a": 13.107, "b": 5.589, "c": 9.019, "beta": 133.87}, "sites": [["Sr", "4i", 0.2535, 0, 0.7938], ["Cu", "2a", 0, 0, 0], ["Au", "4i", 0.242, 0, 0.3836], ["Au", "8j", 0.0002, 0.2473, 0.7604], ["Sn", "2d", 0, 0.5, 0.5]], "relaxed_in": "r²SCAN", "before_relaxation": {"source": "a calculated one from the Alexandria database", "space_group": "C2/m", "cell": {"a": 13.149, "b": 5.665, "c": 9.121, "beta": 133.34}, "sites": [["Sr", "4i", 0.2549, 0, 0.7913], ["Cu", "2a", 0, 0, 0], ["Au", "4i", 0.2416, 0, 0.3864], ["Au", "8j", 0.0044, 0.2478, 0.7649], ["Sn", "2d", 0, 0.5, 0.5]]}}, "values": {"formation_energy_eV_per_atom": -0.45, "energy_above_hull_meV_per_atom": 89, "cohesive_energy_eV_per_atom": 3.58, "band_gap_eV": 0.0, "states_at_fermi_level_per_eV_per_atom": 0.33, "unenhanced_sommerfeld_coefficient_mJ_per_K2_per_mol_of_atoms": 0.79, "density_g_per_cm3": 10.73, "volume_Å3_per_atom": 23.81, "magnetic_order": "none", "formation_energy_with_spin_orbit_eV_per_atom": -0.45, "band_gap_with_spin_orbit_eV": 0.0, "states_at_fermi_level_with_spin_orbit_per_eV_per_atom": 0.35, "dimensions_of_bonding": 3, "is_polar": false, "nearest_neighbours_Å": {"Cu–Au": 2.57, "Au–Sn": 2.74, "Sr–Au": 3.24}, "neighbours": {"Sr": "11 Au at 3.24 to 3.86 Å, 2 Cu at 3.66 Å and 2 Sn at 3.70 Å", "Cu": "6 Au (4 at 2.57 and 2 at 2.61 Å) and 4 Sr at 3.66 Å", "Au1": "1 Cu at 2.61 Å, 1 Sn at 2.76 Å, 4 Au (2 at 2.82 and 2 at 3.01 Å) and 3 Sr (2 at 3.24 and 1 at 3.60 Å) [2 more Au at 3.41 Å]", "Au2": "1 Cu at 2.57 Å, 1 Sn at 2.74 Å, 4 Au (1 at 2.76, 2 at 2.82 and 1 at 3.01 Å) and 4 Sr at 3.25 to 3.86 Å", "Sn": "6 Au (4 at 2.74 and 2 at 2.76 Å) and 4 Sr at 3.70 Å"}, "lowest_mixture_of_other_formulas": [{"formula": "Sr3Au8Sn3", "space_group": "Pnnm", "share_of_atoms": 0.467, "formation_energy_eV_per_atom": -0.597, "structure_is_from": "the Materials Project"}, {"formula": "SrAu5", "space_group": "P6/mmm", "share_of_atoms": 0.267, "formation_energy_eV_per_atom": -0.482, "structure_is_from": "the Materials Project"}, {"formula": "SrAu2", "space_group": "Imma", "share_of_atoms": 0.167, "formation_energy_eV_per_atom": -0.793, "structure_is_from": "the Materials Project"}, {"formula": "Cu", "share_of_atoms": 0.1}], "energy_above_that_mixture_meV_per_atom": 89}, "notes_on_the_results": {"notes": ["No lower state came from starting with parallel spins."]}, "run_times": {"relaxation_and_ground_state": ["The learned potential PET-MAD, first guess at the structure, which DFT may not use (10 atoms): 11 s on 4 vCPUs (Intel Xeon).", "r²SCAN single point, 2 runs (10 atoms): 9 s (45 k-points, spin-polarised) and 35 s (160 k-points, light settings) on 4 vCPUs.", "r²SCAN single point, 3 runs (10 atoms): from 9 s to 25 s (both of those: 160 k-points, spin-polarised, light settings) on 16 vCPUs, summing to 51 s.", "r²SCAN relaxation, 2 runs (10 atoms): 22 s (360 k-points, 4 steps) and 27 s (160 k-points, 5 steps) on 16 vCPUs.", "r²SCAN single point with band energies (10 atoms, 180 k-points, bands at 276 k-points): 24 s on 16 vCPUs (AMD EPYC).", "r²SCAN single point with density of states (10 atoms, 108 k-points, 864-point k-mesh for the density of states): 12 s on 16 vCPUs (AMD EPYC).", "r²SCAN+SOC single point with density of states (10 atoms, 108 k-points, 864-point k-mesh for the density of states): 53 s on 16 vCPUs (AMD EPYC).", "Together these used 54 vCPU-minutes."]}}